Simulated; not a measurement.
{"formula": "ZnTe", "space_group": "F-43m", "property": "Pockels effect", "method": {"name": "r²SCAN perturbation theory for χ⁽²⁾, the Raman tensors and the Born charges, and r²SCAN+rVV10 finite displacements for the vibrations at Γ, in a clamped cell at 0 K and at low optical frequency", "program": "The DFT code, with our own scripts for combining those by Veithen, Gonze and Ghosez's formula", "known_error": "In our tests on ten bulk crystals with gaps over 1.5 eV in r²SCAN, a main entry was typically 16% from the measured one and 0.6 to 1.3 times it, but three or four times off against films of AlN and GaN, and other entries were rougher."}, "notes": ["r is in Voigt's notation, with x, y and z along a, b and c. Symmetry gives the entries that aren't listed, and all change sign in the inverted crystal.", "Each largest value is over all polarisations of the light and directions of the field. The field's sense, which isn't given, is the one that makes r positive, and its parts' signs follow that.", "A field E changes the refractive index n by −n³rE/2.", "A direction in square brackets is a lattice vector's.", "The values leave out spin–orbit coupling.", "The remaining notes are on the crystal's structure and ground state.", "The gap in r²SCAN+rVV10 is typically 20 to 30% too narrow, by our tests.", "With spin–orbit coupling a gap in r²SCAN+rVV10 is usually too narrow, so it needn't be nearer the real one than the gap without."], "values": {"largest_r_pm_per_V": 4.15, "largest_n3r_pm_per_V": 90.9, "largest_n3r_over_the_permittivity_along_the_field_pm_per_V": 8.82, "of_the_largest_r": {"light_polarised": "along [111]", "field": "along [111]", "electrons_part_pm_per_V": 4.01, "ions_part_pm_per_V": 0.14, "clamped_permittivity_along_the_field": 10.3, "vibrations_that_give_most": [{"frequency_cm-1": 181, "part_pm_per_V": 0.14, "kinetic_energy": "66% on Zn and 34% on Te"}]}, "r_pm_per_V": {"r41": -3.59}, "electrons_parts_pm_per_V": {"r41": -3.47}, "ions_parts_pm_per_V": {"r41": -0.12}, "refractive_index": 2.798}, "measured": ["Measured: refractive index 2.79 (at 1064 nm).", "Measured: refractive index 2.72 (zincblende, at 2870 nm).", "Measured: refractive index 2.7 (n_infinity, electronic long-wavelength limit)."], "structure": {"cell": {"a": 6.082}, "sites": [["Zn", "4a", 0, 0, 0], ["Te", "4c", 0.25, 0.25, 0.25]], "relaxed_in": "r²SCAN+rVV10", "starting_structure": "a measured one from the Crystallography Open Database"}, "ground_state": {"method": "r²SCAN+rVV10", "program": "dft", "energy_above_hull_meV_per_atom": 0, "magnetic_order": "none"}, "notes_on_the_results": {"notes": ["The electrons' response keeps r²SCAN's own gap, which is about 1.9 eV on its k-mesh, though a mesh can miss the band edges. The cell is clamped, as above its acoustic resonances, so the part that a piezoelectric strain adds is left out.", "The product n³r is largest for about the same light and field as r.", "The ratio of n³r to the clamped permittivity along the field is largest for about the same light and field as r."]}, "run_times": {"this_property": ["r²SCAN DFPT Raman tensors and χ⁽²⁾ with their ground state (2 atoms, 6×6×6 k-mesh, 8×8×8 k-mesh for the field's response in a reduced basis): 41 s on 16 vCPUs (AMD EPYC).", "r²SCAN+rVV10 finite-difference Γ-point phonons with their ground state (2 atoms, 7×7×7 k-mesh): 22 s on 4 vCPUs (Intel Xeon).", "r²SCAN DFPT permittivity and Born charges with their ground state (2 atoms, 7×7×7 k-mesh, 8×8×8 k-mesh for the field's response in a reduced basis): 26 s on 4 vCPUs (Intel Xeon).", "Together these used 14 vCPU-minutes."]}}